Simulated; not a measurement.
{"formula": "W2NiPt8", "space_group": "C2/m", "property": "magnetic ground state among collinear orders", "method": {"name": "r²SCAN", "program": "dft", "known_error": "On metals of V to Ni other than oxides and halides in our tests, it told rightly whether a magnet has a net moment or is an antiferromagnet in 82 of 96, made strong magnets' net moments 14% too large on average, and gave moments to 13 of 22 that have no magnetic order. Its competing phases and elements may have used any of our builds. Put on one zero, their energies agreed within 0.13 meV per atom in nine of ten, but about one magnetic run in fifty ended in another state."}, "notes": ["The moments are spins alone, and a site's is that within a sphere whose radius is about 0.4 of its atom's shortest bond.", "A label such as Pt2 counts that element's sites, in the structure's order.", "The values with spin–orbit coupling rest on a further run, with no atom moved and the spins started along c. All the others leave it out.", "Moments that are too large can reverse the polarisation's sign, as they do in iron.", "In our tests r²SCAN made most magnetic metals' net moments too large, a few by over half. A weak moment can be several times too large, and even a large one may not be real."], "caution": "Some of these results are doubtful; see the notes after them.", "structure": {"cell": {"a": 14.068, "b": 3.907, "c": 6.197, "beta": 104.77}, "sites": [["W", "4i", 0.2739, 0, 0.3592], ["Ni", "2a", 0, 0, 0], ["Pt", "4i", 0.0955, 0, 0.4547], ["Pt", "4i", 0.1803, 0, 0.9168], ["Pt", "4i", 0.3594, 0, 0.8072], ["Pt", "4i", 0.4534, 0, 0.2664]], "relaxed_in": "r²SCAN", "starting_structure": "a calculated one from the Alexandria database"}, "values": {"magnetic_order": "ferromagnetic", "kind_of_order_is_decided_in_this_method": true, "net_moment_μB_per_formula_unit": 0.99, "magnetisation_T": 0.07, "site_moments_μB": {"Ni": 0.94, "Pt2": 0.04, "Pt4": 0.06}, "spin_polarisation_at_fermi_level_percent": -13, "with_spin_orbit": {"sizes_of_spin_moments_μB": {"Ni": 0.84}, "net_spin_moment_μB_per_formula_unit": 0.97}, "without_it_on_the_same_k_points": {"sizes_of_spin_moments_μB": {"Ni": 0.93}, "net_spin_moment_μB_per_formula_unit": 1.01}, "list_of_orders": [{"order": "parallel spins", "energy_meV_per_magnetic_atom": 0}, {"order": "spins opposed in none of the Ni–Ni pairs at 3.91 Å, none at 6.20 Å and all at 7.30 Å", "energy_meV_per_magnetic_atom": 11.7}, {"order": "spins opposed in none of the Ni–Ni pairs at 3.91 Å, all at 6.20 Å and none at 7.30 Å", "energy_meV_per_magnetic_atom": 13.5}, {"order": "spins opposed in all of the Ni–Ni pairs at 3.91 Å, none at 6.20 Å and half at 7.30 Å", "energy_meV_per_magnetic_atom": 17.2}]}, "ground_state": {"method": "r²SCAN", "program": "dft", "energy_above_hull_meV_per_atom": 63}, "notes_on_the_results": {"notes": ["By their coarse meshes of k-points, the list's energies can be several meV off.", "The polarisation is averaged over about 0.1 eV, and is negative since it favours the minority spin.", "This is the lowest state found from eight collinear starts. The list's distances and energies, per Ni, are from rougher runs with fewer k-points, on the structure relaxed from parallel spins. With the two compared states relaxed and with the full k-points, the best other state lies 8.0 meV per Ni higher. The list leaves out further states, from +17.5 up."]}}